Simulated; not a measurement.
{"formula": "CoSb2O4", "space_group": "P4_2/m", "property": "altermagnetism and spin splitting", "method": {"name": "r²SCAN+U (U = 2.3 eV on Co)", "program": "dft", "known_error": "Its classing of a given order agreed with a second analysis for all 137 antiferromagnets in our tests, and r²SCAN overstated the largest splitting by 40% in the one metal that we set against photoemission (Yang et al., arXiv:2405.12575)."}, "notes": ["A mean splitting is over a k-mesh with points where symmetry allows no splitting, which in our tests made it typically 5% too low, and can hide most of a small one.", "The search can miss an order that alternates from cell to cell, which would be no altermagnet. In our tests on 166 altermagnets that such a search had put below all other sorts of order, a missed one cut that lead by over 25% in a quarter of them, and lay below the altermagnet in two.", "The remaining notes are on the crystal's structure and ground state.", "In our tests on oxides, the gap in r²SCAN with a U missed measured ones by 0.5 eV on average, and was about as often too wide as too narrow.", "r²SCAN+U can choose the wrong magnetic order, or give one to a crystal that really has none.", "With a U, an order of the d orbitals can distort a crystal far more than it really does."], "structure": {"cell": {"a": 8.542, "c": 5.962}, "sites": [["Co", "4i", 0, 0.5, 0.246], ["Sb", "4j", 0.165, 0.1722, 0], ["Sb", "4j", 0.3348, 0.6784, 0], ["O", "4j", 0.1384, 0.3985, 0], ["O", "4j", 0.3616, 0.904, 0], ["O", "8k", 0.1771, 0.6799, 0.2483]], "relaxed_in": "r²SCAN+U (U = 2.3 eV on Co)", "starting_structure": "a calculated one from the Materials Project"}, "values": {"is_altermagnet": true, "largest_spin_moment_within_a_sphere_μB": 2.61, "wave_type": "d", "mean_splitting_in_the_top_1_eV_of_filled_states_eV": 0.033, "mean_splitting_in_the_bottom_1_eV_of_empty_states_eV": 0.022, "largest_splitting_in_those_filled_states_eV": 0.224, "is_clearly_below_other_sorts_of_order": true, "best_other_order_less_best_altermagnet_meV_per_magnetic_atom": 2.4}, "measured": ["Measured on Co(SbO2)2 (P42/mbc): ordered moment 3.73 μB (for Co, neutron powder diffraction)."], "ground_state": {"method": "r²SCAN+U", "program": "dft", "energy_above_hull_meV_per_atom": 0, "magnetic_order": "antiferromagnetic"}, "notes_on_the_results": {"notes": ["In the calculated order, spins are parallel out to 5.96 Å, and opposed in all of the Co–Co pairs at 6.04 Å and in all at 6.74 Å. The real crystal's pattern can be another.", "It is an altermagnet, of d-wave type. No translation or inversion takes one spin's atoms to the other's, but a fourfold screw rotation does. So the two spins' bands are split, with a sign that changes across two surfaces through Γ. Of the orders that were searched, the best that isn't an altermagnet lies 2.4 meV per Co higher. That compares the best order of each sort on the structure and k-points of the search's rougher runs, and so leaves out what each gains by relaxing. Some planes of its magnetic atoms lie 6.0 Å apart, and with the spins reversed in every other period across those it would be no altermagnet. With no atom moved, that order lies 2.4 meV per Co higher. The energy that is given for the best other order counts that one too.", "The splittings leave out spin–orbit coupling, and are between each band and the same band of the other spin at its k-point. The largest splitting found in the top 1 eV of the filled states is 0.22 eV, between −1.22 and −0.99 eV from the valence top, at a point near k = (0.25, 0.25, 0.25). Bands are paired in order of energy, which understates a splitting where they cross. Here k is in the reciprocal axes of the conventional cell.", "Its class and wave type belong to the distorted crystal, and can be others in space group P4_2/mbc, with which the relaxation began.", "The remaining notes are on the crystal's structure and ground state.", "The crystal's structure is within 0.1 Å of space group P4_2/mbc.", "The crystal's relaxation began in space group P4_2/mbc with 28 atoms in the primitive cell, and didn't keep that symmetry."]}, "run_times": {"this_property": ["r²SCAN+U single point, 2 runs (spin-polarised): 14 s (28 atoms, 24 k-points) and 25 s (56 atoms, 12 k-points) on 16 vCPUs (AMD EPYC)."]}}